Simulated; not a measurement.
{"property": "adsorption energy", "adsorbate": "NF2", "adsorbate_name": "nitrogen difluoride", "adsorbate_formula": "F2N", "surface": "bare Cu(111)", "series": ["Adsorption of NF2 on the metals, nitrides and oxides that meet in selective deposition, changing the surface"], "definition": "The energy of the slab with one adsorbate, less those of the relaxed clean slab and the free adsorbate, so that a negative one means binding. It has no zero-point, thermal or spin–orbit term.", "method": "Plane-wave PAW DFT, with a dipole correction and Gaussian smearing of 0.2 eV, extrapolated to none. r²SCAN+rVV10 relaxed the slabs at a cutoff of 570 eV with a shifted 2×2 mesh, and their energies are single points with a shifted 4×4 mesh. rev-vdW-DF2 and vdW-DF2 each relaxed the lowest structure and its references again, with no search of its own (so a looser form may be lower in it) and with the slab scaled to its own lattice, at 510 eV (570 for vdW-DF2). The free adsorbate is in a box, at Γ with 0.01 eV of smearing. The DFT code's cutoffs are the middle of a smooth edge, and its single points have its search for lower electronic states. The slab's runs have no spin, and that with the adsorbate was tested for a magnetic state.", "slab": "The slab was cut from the bulk crystal, with 4 atomic layers. The lowest 2 are held at the bulk's places. Its cell has 64 Cu, and one adsorbate on one side, which is 1.14 per nm².", "search": "The learned potential PET-MAD with D3 and another learned potential proposed poses from 208 starts and 24 further moves. DFT took a few steps in 10 trials, and went on to relax 3. The search was for the whole molecule, and didn't look for its reactions, whose products may lie much lower. Starts were put in contact, so a barrier may lie between the gas and a structure here.", "known_errors": "Against 21 measured energies of atoms, CH₃, CO and NO on late transition metals, most at a higher coverage than ours, r²SCAN+rVV10 failed our check. It missed them by 0.55 eV on average (23% of their mean), always binding too strongly, and changes between like cases by 0.14 eV (38%). The other methods' errors in the energies were 20% in rev-vdW-DF2, 8% in vdW-DF2 and 8% in RPBE. For CO and NO alone r²SCAN+rVV10's error was 51%, and it put CO on another site on 4 of 5 metals where it is measured on top. None of those adsorbates had F. Against the RPA on its own structures, on Cu, Ru, Mo and TiN, r²SCAN+rVV10 bound molecules more strongly by 0.42 eV on average (44%, in 38 cases), and atoms and radicals by 0.45 eV (12%, in 17). rev-vdW-DF2 did so by 21% and 13%. In 70 random cases, two searches that were at least as thorough as this one differed by over 0.05 eV in five (by up to 1.2 eV, or about 50%), and in a sixth only one of them found a minimum with the molecule whole. So a lower structure is missed in a few per cent or more. In 25 cases, 1.3 to 2 times the area moved the energy by 0.02 eV on average (1%), and 0.19 at most. On ten metallic faces two more held layers moved CO's and O's energies by 0.06 eV on average (2%), and by 0.13 at most.", "adsorption_energy_eV": {"r²SCAN+rVV10": -1.14, "rev-vdW-DF2": -1.08, "vdW-DF2": null}, "why_null": {"vdW-DF2": "It didn't keep this form in that functional. It is split into FN (bonded to the surface's Cu) and F (bonded to the surface's Cu). Within the adsorbate 1 F–N bond opened."}, "agreement": "The 2 functionals agree on the sign. They span 0.06 eV, or 5% of r²SCAN+rVV10's value.", "in_r²SCAN+rVV10": {"geometry": {"about": "A bond here is a distance within 0.4 Å of the sum of two covalent radii, or 0.3 Å with H.", "binding": "Its N is bonded to 2 Cu of the surface.", "bonds_to_the_surface": {"adsorbate N (which had bonds to 2 F) to surface Cu": {"ang": [1.95, 1.95], "bond_index_ICOBI": [0.27, 0.27]}}, "height_of_its_lowest_N_over_the_outermost_Cu_ang": 1.51, "its_most_changed_bonds_free_and_adsorbed_ang": {"F–N": [[1.355, 1.464], [1.355, 1.414]]}, "angles_free_and_adsorbed_deg": {"at its bonded N": [[103.3], [101.2]]}, "largest_move_in_the_slab_but_for_H_ang": {"Cu": 0.1}, "shortest_distance_to_its_periodic_images_ang": 8.24}, "parts_of_the_energy_eV": {"straining_the_slab": 0.11, "straining_the_adsorbate": 0.24, "joining_the_two_in_those_shapes": -1.49}, "rVV10's_term_within_the_whole_eV": -0.21, "bader_charges_e": {"net_on_the_adsorbate's_atoms": -0.68, "at_its_closest_bonds_before_and_after": {"adsorbate N (which had bonds to 2 F)": [0.62, 0.04], "surface Cu": [-0.03, 0.18]}}, "dipole_of_the_free_adsorbate_debye": 0.07, "work_function_clean_and_covered_eV": [4.93, 5.24], "d_band_centre_of_the_clean_site_from_the_fermi_level_eV": {"Cu": -2.6}, "moments_muB": {"free_adsorbate": 1.0, "clean_slab": 0.0, "slab_with_the_adsorbate": 0.0, "of_which_on_the_adsorbate_by_hirshfeld": 0.0}, "vibrations": {"about": "Harmonic and unscaled. The slab is fixed but for atoms bonded to the adsorbate (unless 6.5 or more times as heavy as their partner), so some modes are partly the slab's. The zero-point change is with all of it fixed. The adsorbed list has only modes with over 12% of their kinetic energy on the adsorbate. Modes against the surface are rough, and those under 100 cm⁻¹ aren't listed.", "free_per_cm": [1096, 919, 574], "adsorbed_per_cm": [833, 667, 462, 455, 281, 205, 196, 174, 146, 116, 113], "change_of_zero_point_energy_on_adsorption_eV": 0.03}, "other_relaxed_structures": [{"binding": "Its N is bonded to 1 Cu of the surface.", "closest_bonds": ["adsorbate N (which had bonds to 2 F) to surface Cu, 1.97 Å"], "energy_from_the_same_zero_eV": -0.73}], "structure": {"about": "In Å, from the slab's nearest atom, with z along the outward normal.", "cell_ang": [[10.07, 0.0, 0.0], [-5.035, 8.721, 0.0], [0.0, 0.0, 23.0]], "adsorbate": ["N 0.57 1.20 1.43", "F -0.51 1.82 2.19", "F 1.40 0.72 2.47"], "nearest_atoms_of_the_slab": ["Cu 0.00 0.00 0.00", "Cu 1.32 2.29 0.00", "Cu -1.31 2.28 -0.09", "Cu 2.59 0.03 -0.11", "Cu -2.52 0.05 -0.09", "Cu 0.01 4.45 -0.09", "Cu 1.28 0.79 -2.08", "Cu 1.28 -2.13 -0.09", "Cu 3.81 2.25 -0.09", "Cu -1.22 0.79 -2.08"]}}, "as_the_other_functionals_relaxed_it": {"rev-vdW-DF2": {"lattice_longer_by_percent": 1.3, "bond_from_its_N_to_Cu_ang": 1.97}}, "orbital_levels_from_the_vacuum_eV": {"about": "An empty level within 1.2 eV of the vacuum is left out.", "r²SCAN+rVV10": {"free_adsorbate": {"highest_filled": -7.38, "lowest_empty": -3.94}}}, "runs_below": "They are those on the slab with its adsorbate, and any that ran out of memory. The references' had like inputs, and are left out with their warnings. The first steps were stopped after six on purpose, which the DFT code can call a failure.", "run_times": ["relaxations with a learned potential, and not DFT (67 atoms): 16 s on one shared H100.", "search for poses with the learned potential PET-MAD-S 1.6.0 and D3 (67 atoms): 574 s on 16 vCPUs (AMD EPYC).", "r²SCAN+rVV10 first steps from several poses in the DFT code, 3 runs (67 atoms): 335 to 1,022 s each on 8 vCPUs (AMD EPYC, Intel Xeon).", "r²SCAN+rVV10 relaxation (67 atoms): 161 s on 8 vCPUs (AMD EPYC).", "r²SCAN+rVV10 forces at displaced structures, for vibrations, in the DFT code (67 atoms): 1,618 s on 8 vCPUs (AMD EPYC).", "r²SCAN+rVV10 single point (67 atoms): 1,013 s on 16 vCPUs (AMD EPYC).", "r²SCAN+rVV10 single point (67 atoms): 393 s on 8 vCPUs (AMD EPYC).", "rev-vdW-DF2 relaxation (67 atoms): 161 s on 8 vCPUs (AMD EPYC).", "rev-vdW-DF2 single point (67 atoms): 83 s on 8 vCPUs (AMD EPYC).", "vdW-DF2 relaxation (67 atoms): 456 s on 8 vCPUs (AMD EPYC).", "vdW-DF2 single point (67 atoms): 71 s on 16 vCPUs (AMD EPYC)."]}